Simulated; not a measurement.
{"formula": "CuCrW2O8", "space_group": "C2/c", "property": "magnetocrystalline anisotropy and orbital moments", "method": {"name": "r²SCAN with spin–orbit coupling, in the projected form, by second variation", "program": "dft", "known_error": "On insulators with first-row d³ or high-spin d⁵ ions in our tests, it missed the measured anisotropy by up to 0.35 meV per magnetic atom. On eight of those in the DFT code, second variation missed by up to 0.13 meV, which was half of that crystal's measured value, and gave the wrong sign for one with a tiny anisotropy. r²SCAN has no unique form for spins that can tilt. On 60 random magnets with small cells, in the DFT code but with older PAW data and coarser k-meshes, the spin–orbit part in its multicollinear form, which we trust less, differed from the projected form's by a median of 21%, and had the other sign for 6. In the projected form, second variation came within 10% of self-consistent runs for 56 of the 58 of those that had both."}, "notes": ["In the calculated order, spins are opposed in all of the Cr–Cr pairs at 4.67 Å and in none at 4.92 Å. The real crystal's pattern can be another.", "Spin–orbit coupling is added to the collinear state by second variation. In r²SCAN the spin moments within atomic spheres are Cr ±2.38 μB. This calculation leaves out the U, so its moments and gap differ from the ground state's. Without spin–orbit coupling, and on a rough k-mesh, the gap is about 0.8 eV.", "With so heavy an element, second variation can be a third off a self-consistent result.", "The anisotropy is for 0 K, and includes the dipolar energy. We haven't tested the orbital moments against measurements.", "The remaining notes are on the crystal's structure and ground state.", "r²SCAN binds monovalent Cu in oxides too weakly against divalent Cu and the metal, by about 0.1 eV for each Cu atom in our test against measurement. So it makes Cu₂O unstable against CuO and Cu, though the real one is stable.", "In our tests on oxides, the gap in r²SCAN with a U missed measured ones by 0.5 eV on average, and was about as often too wide as too narrow.", "r²SCAN+U can choose the wrong magnetic order, or give one to a crystal that really has none."], "caution": "Some of these results are doubtful; see the notes after them.", "values": {"anisotropy_constant_MJ_per_m3": 0.091, "anisotropy_energy_meV_per_magnetic_atom": 0.074, "easy_axis": "[−0.31 0 1]", "hard_axis": "[0.90 0 1]", "direction_is_clear_of_the_known_error": false, "orbital_moments_μB": {"spins along [−0.31 0 1]": {"Cr": -0.038}, "spins along b": {"Cr": -0.035}}}, "structure": {"cell": {"a": 9.244, "b": 11.368, "c": 4.923, "beta": 90.31}, "sites": [["Cu", "4e", 0, 0.1596, 0.25], ["Cr", "4e", 0, 0.6747, 0.25], ["W", "8f", 0.2489, 0.4106, 0.2572], ["O", "8f", 0.1178, 0.3189, 0.0846], ["O", "8f", 0.1228, 0.1947, 0.6076], ["O", "8f", 0.1354, 0.44, 0.5807], ["O", "8f", 0.145, 0.0486, 0.0563]], "relaxed_in": "r²SCAN+U (U = 1 eV on Cr and 3 eV on W)", "starting_structure": "a calculated one from the Alexandria database"}, "ground_state": {"method": "r²SCAN+U", "program": "dft", "energy_above_hull_meV_per_atom": 28, "magnetic_order": "antiferromagnetic"}, "notes_on_the_results": {"notes": ["The easiest direction comes out as [−0.31 0 1]. Spins along b cost 0.074 meV per magnetic atom more, and along [0.90 0 1], the hardest, 0.172. The barrier between the first two is K = 0.091 MJ/m³, to within about 0.010 from the k-points and their smearing. In our tests on insulators semilocal functionals have missed by as much as this K, so which direction is easiest is in some doubt.", "In meV per magnetic atom, the energy along b less that along [−0.31 0 1] is made of +0.064 from spin–orbit coupling in second variation and +0.009 from the dipolar fields between the atoms (without a sample's shape). Half the change in each element's spin–orbit energy is Cu +0.008, Cr +0.018, W +0.041, O −0.002. That splits what two elements cause together equally between them, and would add up to the first part if second order were exact.", "Orbital moments are means over a site's atoms, projected on orthogonalised (Löwdin) atomic orbitals, in second variation, and positive where parallel to the atom's spin.", "The dipolar part is summed over the spin density of the run without spin–orbit coupling. It leaves out each atom's field on itself, taking an atom to be all the points that lie nearest to it. With touching spheres as the atoms, it would be +0.008 meV per magnetic atom, in place of +0.009.", "In its projected form, r²SCAN sees the spin density only along the direction that is being tested, so a tilt of the spins away from that direction has no exchange field.", "The finest k-mesh has 432 points, with a smearing of 0.05 eV. The directions are compared by their free energies at that smearing. The PAW data and the cutoff, of 594 eV, are the defaults of the DFT code."]}, "run_times": {"this_property": ["r²SCAN single point (24 atoms, 54 k-points, spin-polarised): 77 s on 4 vCPUs (Intel Xeon).", "NumPy and SciPy, dipolar sum over the spin density: 30 s on 4 vCPUs (Intel Xeon).", "r²SCAN single point with force-theorem magnetic anisotropy, continued from the converged state (24 atoms, 54 k-points, 432-point k-mesh for the non-self-consistent bands, spin-polarised): 12 min on 4 vCPUs (Intel Xeon).", "Together these used 57 vCPU-minutes."]}}